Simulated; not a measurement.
{"formula": "Ca3BCNCl2", "space_group": "Pnma", "property": "band gap", "method": {"name": "HSE06, without phonons or spin–orbit coupling, but for the values that name the coupling", "program": "dft", "known_error": "In our tests on 150 semiconductors to which it gave 1 to 4 eV, HSE06 missed the measured gap by 0.3 eV on average, and was up to about 1 eV too narrow in ionic ones."}, "structure": {"cell": {"a": 13.956, "b": 3.83, "c": 11.129}, "sites": [["Ca", "4c", 0.0978, 0.25, 0.1421], ["Ca", "4c", 0.3087, 0.25, 0.2968], ["Ca", "4c", 0.3647, 0.25, 0.9303], ["B", "4c", 0.2577, 0.25, 0.5971], ["C", "4c", 0.2981, 0.25, 0.7166], ["N", "4c", 0.2258, 0.25, 0.4824], ["Cl", "4c", 0.0593, 0.25, 0.8951], ["Cl", "4c", 0.4864, 0.25, 0.1403]], "relaxed_in": "r²SCAN", "starting_structure": "a calculated one from the Materials Project"}, "values": {"band_gap_eV": 3.08, "gap_type": "direct", "valence_top_at": "Γ", "conduction_bottom_at": "Γ", "least_direct_gap_eV": 3.08, "band_gap_with_spin_orbit_eV": 3.08}, "ground_state": {"method": "r²SCAN", "program": "dft", "energy_above_hull_meV_per_atom": 0, "band_gap_eV": 2.44, "magnetic_order": "none"}, "notes_on_the_results": {"notes": ["Spin–orbit coupling doesn't change the gap in r²SCAN on this structure, and so is taken not to change HSE06's."]}, "run_times": {"this_property": ["HSE06 single point (32 atoms, 24 k-points): 1.7 min on 32 vCPUs (Intel Xeon).", "r²SCAN+SOC single point with band energies (32 atoms, 20 k-points, with a search for the band edges): 17 min on 16 vCPUs (AMD EPYC).", "Together these used 5.3 vCPU-hours.", "Of these, the runs added for a study of the band edges with spin–orbit coupling used 4.4 vCPU-hours."]}}